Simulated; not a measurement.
{"formula": "Si3O2Cl8", "space_group": "Pnma", "property": "electric field gradients and quadrupole couplings", "method": {"name": "r²SCAN+rVV10", "program": "dft", "known_error": "In our tests on 74 crystals, 83 quadrupole couplings of various elements lay typically 10% from the measured ones, and within 25% four times in five, though small ones can be far off."}, "notes": ["The gradients are for atoms at rest. Vzz is the tensor's principal value of largest size. A coupling is the size of eQVzz/h, for the isotope's tabulated quadrupole moment Q (Stone, IAEA, INDC(NDS)-0833, 2021). A site's number counts its element's sites in the structure's order.", "The remaining notes are on the crystal's structure and ground state.", "In a crystal of molecules, the gap in r²SCAN+rVV10 was typically 35 to 45% narrower than by G₀W₀ in our tests."], "caution": "Some of these results are doubtful; see the notes after them.", "values": {"sites": {"Si1": {"Vzz_1e21_V_per_m2": 1.56, "asymmetry": 0.94}, "Si2": {"Vzz_1e21_V_per_m2": -1.25, "asymmetry": 0.1}, "O": {"Vzz_1e21_V_per_m2": 9.73, "asymmetry": 0.17, "isotope": "17O", "quadrupole_coupling_size_MHz": 6.02, "highest_NQR_line_MHz": 1.8}, "Cl1": {"Vzz_1e21_V_per_m2": 19.5, "asymmetry": 0.05, "Vzz_axis": "towards a neighbouring Si", "isotope": "35Cl", "quadrupole_coupling_size_MHz": 38.5, "highest_NQR_line_MHz": 19.3}, "Cl2": {"Vzz_1e21_V_per_m2": 19.7, "asymmetry": 0.02, "Vzz_axis": "towards a neighbouring Si", "isotope": "35Cl", "quadrupole_coupling_size_MHz": 38.9, "highest_NQR_line_MHz": 19.4}, "Cl3": {"Vzz_1e21_V_per_m2": 20.3, "asymmetry": 0.01, "Vzz_axis": "towards a neighbouring Si", "isotope": "35Cl", "quadrupole_coupling_size_MHz": 40.0, "highest_NQR_line_MHz": 20.0}, "Cl4": {"Vzz_1e21_V_per_m2": 20.2, "asymmetry": 0.02, "Vzz_axis": "towards a neighbouring Si", "isotope": "35Cl", "quadrupole_coupling_size_MHz": 39.9, "highest_NQR_line_MHz": 20.0}, "Cl5": {"Vzz_1e21_V_per_m2": 20.0, "asymmetry": 0.02, "Vzz_axis": "towards a neighbouring Si", "isotope": "35Cl", "quadrupole_coupling_size_MHz": 39.5, "highest_NQR_line_MHz": 19.7}}}, "structure": {"cell": {"a": 10.535, "b": 20.195, "c": 6.119}, "sites": [["Si", "4c", 0.212, 0.25, 0.0278], ["Si", "8d", 0.083, 0.1142, 0.1172], ["O", "8d", 0.1496, 0.1857, 0.1393], ["Cl", "4c", 0.1802, 0.25, 0.7017], ["Cl", "4c", 0.4003, 0.25, 0.0854], ["Cl", "8d", 0.0531, 0.0789, 0.4208], ["Cl", "8d", 0.0841, 0.6234, 0.0429], ["Cl", "8d", 0.1984, 0.0519, 0.9511]], "relaxed_in": "r²SCAN+rVV10", "starting_structure": "a measured one from the Crystallography Open Database"}, "ground_state": {"method": "r²SCAN+rVV10", "program": "dft", "energy_above_hull_meV_per_atom": 12, "magnetic_order": "none"}, "notes_on_the_results": {"notes": ["By Löwdin's projections, Cl3's p orbital along the axis of Vzz holds 1.55 electrons, and the two across it 1.90 each on average; Cl4's p orbital along the axis of Vzz holds 1.55 electrons, and the two across it 1.90 each on average; Cl5's p orbital along the axis of Vzz holds 1.55 electrons, and the two across it 1.90 each on average. These counts move charge from anions to cations, so they compare only between sites with like neighbours, and to about 0.03 electron. In our tests such counts followed large changes of a gradient, but not always those of about 10%.", "Where the asymmetry is near 1, Vzz's sign and axis say little."]}, "run_times": {"this_property": ["r²SCAN+rVV10 single point with electric field gradients (52 atoms, 30 k-points): 31 s on 16 vCPUs (Intel Xeon).", "r²SCAN+rVV10 single point (52 atoms, 30 k-points): 73 s on 16 vCPUs (Intel Xeon).", "Together these used 28 vCPU-minutes."]}}